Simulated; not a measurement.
{"formula": "VFeCo4Ga2", "space_group": "R-3m", "property": "magnetocrystalline anisotropy and orbital moments", "method": {"name": "r²SCAN with spin–orbit coupling, in the projected form, by second variation, summed by tetrahedra", "program": "dft", "known_error": "On 20 ferromagnetic metals in our tests, given their measured structures and orders, it had the measured easy direction for 16 and the anisotropy constant within a factor of two for 10, but another order can reverse its sign. r²SCAN has no unique form for spins that can tilt. On 60 random magnets with small cells, in the DFT code but with smearing, older PAW data and coarser k-meshes, the spin–orbit part in its multicollinear form, which we trust less, differed from the projected form's by a median of 21%, and had the other sign for 6. In the projected form, second variation came within 10% of self-consistent runs for 56 of the 58 of those that had both."}, "notes": ["The anisotropy is for 0 K, and includes the dipolar energy. We haven't tested the orbital moments against measurements.", "The remaining notes are on the crystal's structure and ground state.", "r²SCAN puts the magnetic metals Cr, Fe and Co too low in energy beside many of their compounds, so one that has been made can seem unstable, most of all where that element is among its competing phases.", "r²SCAN can give a metal moments that are too large, or that the real one lacks, and can choose the wrong order."], "caution": "The crystal's structure or ground state is in some doubt; see the notes after the results.", "values": {"anisotropy_constant_MJ_per_m3": -0.44, "anisotropy_energy_meV_per_magnetic_atom": -0.051, "easy_plane_at_right_angles_to": "c", "direction_is_clear_of_the_k_point_error": true, "orbital_moments_μB": {"spins along c": {"Fe": 0.049, "Co1": 0.046, "Co2": 0.039}, "spins along a": {"Fe": 0.046, "Co1": 0.046, "Co2": 0.043}}}, "structure": {"cell": {"a": 4.047, "c": 19.727}, "sites": [["V", "3a", 0, 0, 0], ["Fe", "3b", 0, 0, 0.5], ["Co", "6c", 0, 0, 0.1242], ["Co", "6c", 0, 0, 0.3727], ["Ga", "6c", 0, 0, 0.2496]], "relaxed_in": "r²SCAN", "starting_structure": "a calculated one from the Materials Project"}, "ground_state": {"method": "r²SCAN", "program": "dft", "energy_above_hull_meV_per_atom": 7, "magnetic_order": "antiferromagnetic", "kind_of_order_is_decided_in_this_method": false}, "notes_on_the_results": {"notes": ["In the calculated order, spins are parallel out to 2.51 Å, and opposed in all of the Co2–Co2 pairs at 2.81 Å and in none of the Co1–Co2 pairs at 2.87 Å. An element's sites are numbered as they come in the structure. The real crystal's pattern can be another.", "Spin–orbit coupling is added to the collinear state by second variation. In r²SCAN the spin moments within atomic spheres are Fe ±3.08, Co1 ±1.51, Co2 ±1.26 μB. The magnetic atoms are taken to be those of Fe, Co1 and Co2.", "The spins lie in the plane at right angles to c. Along c they cost 0.051 meV per magnetic atom more, so K = −0.44 MJ/m³.", "In meV per magnetic atom, the energy along a less that along c is made of +0.000 from spin–orbit coupling in second variation with smearing, −0.001 from removing the smearing and −0.050 from the dipolar fields between the atoms (without a sample's shape). Half the change in each element's spin–orbit energy is V −0.007, Fe +0.006, Co +0.004, Ga −0.003. That splits what two elements cause together equally between them, and would add up to the first part if second order were exact. The shares leave out what removing the smearing adds, so they are at best a rough guide to which element causes the anisotropy.", "Orbital moments are means over a site's atoms, projected on orthogonalised (Löwdin) atomic orbitals, in second variation, and positive where parallel to the atom's spin.", "The dipolar part is summed over the spin density of the run without spin–orbit coupling. It leaves out each atom's field on itself, taking an atom to be all the points that lie nearest to it.", "In its projected form, r²SCAN sees the spin density only along the direction that is being tested, so a tilt of the spins away from that direction has no exchange field.", "By the DFT code's own check, second variation's spin–orbit part may be off even in sign, through terms of higher order in the coupling or too coarse a k-mesh.", "The finest k-mesh has 2,048 points. The directions' energies are summed on it by tetrahedra, which have no smearing but converge more slowly with the k-mesh. The density, the spin and orbital moments and the elements' shares have a Gaussian smearing of 0.1 eV. The PAW data and the cutoff, of 561 eV, are the defaults of the DFT code.", "The remaining notes are on the crystal's structure and ground state.", "The magnetic order is undecided, since the lowest states are too close to rank with confidence."]}, "run_times": {"this_property": ["r²SCAN single point (16 atoms, 256 k-points, spin-polarised): 59 s on 4 vCPUs (Intel Xeon).", "NumPy and SciPy, dipolar sum over the spin density: 14 s on 4 vCPUs (Intel Xeon).", "r²SCAN single point with force-theorem magnetic anisotropy, continued from the converged state, 2 runs (16 atoms, 256 k-points, spin-polarised): 3.3 min and 10 min (2,048-point k-mesh for the non-self-consistent bands) on 4 vCPUs (Intel Xeon).", "Together these used 60 vCPU-minutes."]}}